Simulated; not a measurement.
{"material": "amorphous MgAl₂O₄", "defect": "Hf in place of Al", "method": "These results are calculated by density functional theory, in the hybrid HSE06 unless a key names another functional. The film is modelled by 6 periodic cells, with no surface, which were chosen from 8 for a low energy and a wide gap. First the learned potential PET-MAD-S 1.6 quenched them from the melt at about 60 K/ps, with springs to keep hot anions from pairing. r²SCAN then aged each by keeping whichever of over 100 local disturbances lowered it, and r²SCAN+rVV10 relaxed it to zero stress. Plain r²SCAN then relaxed its atoms once more. Each site is a random Al atom of a cell. The film only relaxes about the defect, and isn't melted or annealed with it, so an impurity that was there during growth may be bonded otherwise. Our plane-wave PAW DFT code relaxed each charge at fixed volume and spin, first in r²SCAN (500 eV) from distorted starts and from the neighbouring charges' structures, and then in HSE06 (450 eV) from the best of those, at the k-point (¼, ¼, ¼), with Γ too for the band edges. Spin–orbit coupling and zero-point motion are left out. Charged cells have Kumagai and Oba's correction, and vertical levels that of Gake et al., both in our own code, with the film's dielectric constants from perturbation theory in r²SCAN, at Γ in one to three of its cells.", "known_error": "In our tests, mostly on vacancies, H and main-group guests in oxides and nitrides, a site's thermodynamic level in HSE06 moved by 0.05 eV in VASP at the same structures (root mean square), by 0.2 in a cell four times as large, and by 0.2 with 60% more starts, which moved a mean of six sites by 0.1. Most hardly moved, and a few by 1 eV or more. Those starts moved HSE06's vertical levels by 0.4 eV, and formation energies in both HSE06 and r²SCAN by 0.2, apart from two sites in Si₃N₄. Where we compared them, HSE06's gaps of such cells lay from about 1.5 eV under measured ones (SiO₂ and AlN) to about 1 over (Nb₂O₅), so whether a level near an edge is in a real film's gap isn't settled.", "check_against_measurements": "In HSE06, eleven vertical levels in amorphous oxides were 0.9 eV from measured absorption, photoemission and detrapping energies (root mean square), which misses our bar of 0.6, though an absorption also has the attraction that these leave out. The error in a change was 1.2 eV, against 2.1 for predicting none. HSE06's thermodynamic levels in two silicate glasses failed against redox potentials in melts: under 80% of pairs were in order, and changes were worse than predicting none. A melt compensates each charge and these cells don't, and the errors follow the defect's charge, by about 1 eV for each unit.", "definitions": "A level is the Fermi level at which two relaxed charges are equal in energy, whatever barrier lies between them. A vertical level keeps the atoms of its first charge, and has no attraction between electron and hole. Each method's edges are its own highest filled and lowest empty levels of the same cell with nothing added. They can be tail states, and they and the film's own traps can lie on the miscoordinated atoms that a fast quench leaves. U is the level at which a charge gains an electron less that at which it loses one. It is given only at sites where every carrier is on or beside the defect, and the spin on the Hf changes in both steps with no bond between anions made or broken, so its mean needn't be the difference of the mean levels. A carrier counts as spread if under about half of it lies in a sphere of 15 atoms' volume. So small a cell can't hold a shallow, hydrogen-like state. A state with no unpaired electron is spin-restricted. Each method has its own state of each charge, which is the lowest that it found, except that one with a spread carrier has to be 0.7 eV lower to count, and one with a carrier trapped elsewhere 0.5 eV. Charges that weren't tried can be lower, as the film itself can trap further carriers. A bond is any contact within 0.45 Å of the covalent radii's sum that no third atom bridges at over 80°. Formation energies have the Fermi level at the method's own valence edge, and exchange atoms with hcp Hf and fcc Al. They leave out what the glass itself gained, where undoing the defect shows a gain. If the Hf held all the change, its formal valence would be the charge plus 3. An atom's spin or share is that in its Voronoi cell.", "charges_tried": ["+1", "0", "−1"], "site": "3 of 6", "place_angstrom": [8.69, 4.76, 9.25], "bonds_of_the_Al_that_was_there_in_r2scan": "O at 1.74, O at 1.77, O at 1.78, O at 1.83 Å", "the_host_cells_atoms_by_number_of_bonds_in_r2scan": {"Al": {"4": 21, "5": 7, "6": 2}, "Mg": {"4": 1, "5": 12, "6": 2}, "O": {"2": 1, "3": 33, "4": 24, "5": 2}}, "structure_before_relaxing_made_from_the_r2scan_host": {"lattice_angstrom": [[10.257, -0.256, -0.118], [-0.259, 10.876, 0.151], [-0.118, 0.155, 10.275]], "positions_angstrom": {"Al1": [0.08, 9.85, 8.34], "Al2": [6.68, 8.64, 2.42], "Al3": [3.93, 1.21, 4.32], "Al4": [9.48, 2.02, 6.4], "Al5": [6.28, 7.71, 5.24], "Al6": [9.36, 8.42, 5.81], "Al7": [4.27, 3.64, 5.58], "Al8": [3.64, 8.59, 7.14], "Al9": [1.14, 7.04, 7.9], "Al10": [1.78, 1.08, 2.44], "Al11": [5.8, 4.53, 0.41], "Al12": [5.27, 0.43, 6.73], "Al13": [1.16, 3.9, 8.46], "Al14": [3.77, 10.62, 1.13], "Al15": [3.07, 3.81, 2.87], "Al16": [6.64, 5.72, 3.09], "Al17": [9.56, 0.28, 4.12], "Al18": [2.87, 5.58, 10.23], "Al19": [6.79, 10.56, 4.98], "Al20": [5.14, 2.03, 1.68], "Al21": [5.71, 8.4, 9.66], "Al22": [9.44, 7.4, 2.66], "Al23": [7.99, 2.78, 1.18], "Al24": [7.28, 2.84, 4.12], "Al25": [9.57, 4.56, 3.01], "Al26": [2.18, 1.19, 9.65], "Al27": [8.18, 6.97, 7.84], "Al28": [7.14, -0.04, 0.46], "Al29": [7.73, 10.25, 8.13], "Mg30": [1.93, 0.37, 6.34], "Mg31": [3.72, 7.47, 2.18], "Mg32": [9.62, 1.3, 9.29], "Mg33": [0.47, 7.15, 0.47], "Mg34": [3.81, 6.49, 5.07], "Mg35": [9.17, 4.87, 5.99], "Mg36": [2.66, 8.81, 10.04], "Mg37": [5.04, 6.29, 7.92], "Mg38": [1.63, 9.12, 3.28], "Mg39": [6.68, 3.42, 6.85], "Mg40": [9.62, 10.1, 1.17], "Mg41": [0.87, 3.24, 1.13], "Mg42": [4.36, 3.18, 8.61], "Mg43": [1.13, 6.76, 5.01], "Mg44": [1.37, 3.26, 5.03], "O45": [3.25, 1.27, 1.29], "O46": [4.48, 5.37, 9.58], "O47": [2.63, 7.43, 3.85], "O48": [1.04, 8.44, 9.01], "O49": [4.62, 4.54, 7.04], "O50": [3.19, 4.61, 4.5], "O51": [8.31, 3.09, 5.68], "O52": [8.67, 1.04, 7.57], "O53": [1.17, 0.63, 8.26], "O54": [7.57, 4.23, 0.18], "O55": [0.3, 1.49, 5.36], "O56": [2.46, 2.87, 9.02], "O57": [6.73, 2.59, 2.36], "O58": [9.47, 3.14, 2.0], "O59": [7.78, 7.21, 5.97], "O60": [6.44, 10.02, 9.43], "O61": [7.67, 7.18, 2.67], "O62": [0.44, 3.57, 6.93], "O63": [4.27, 2.52, 3.14], "O64": [5.5, 8.2, 1.16], "O65": [8.5, 9.8, 5.03], "O66": [2.54, 6.92, 0.66], "O67": [5.88, 3.38, 5.03], "O68": [8.71, 8.76, 7.62], "O69": [2.98, 9.26, 1.77], "O70": [1.73, 5.55, 8.79], "O71": [5.24, 2.89, 0.17], "O72": [3.17, 2.18, 5.63], "O73": [6.64, 7.19, 8.77], "O74": [5.64, 0.32, 1.32], "O75": [7.9, 4.92, 7.66], "O76": [9.32, 6.39, 9.23], "O77": [0.14, 8.65, 1.71], "O78": [5.43, 0.59, 4.91], "O79": [5.48, 1.95, 7.55], "O80": [5.45, 5.27, 1.91], "O81": [2.43, 11.02, 3.89], "O82": [-0.14, 8.08, 4.34], "O83": [3.36, -0.14, 9.6], "O84": [0.92, 1.26, 0.61], "O85": [2.45, 7.29, 6.71], "O86": [10.0, 3.5, 9.45], "O87": [0.29, 0.18, 2.87], "O88": [7.74, 9.83, 1.75], "O89": [5.58, 6.46, 4.23], "O90": [3.52, 10.31, 6.87], "O91": [0.55, 9.61, 6.58], "O92": [10.09, 6.56, 6.64], "O93": [2.58, 4.32, 1.26], "O94": [8.13, 1.36, 0.19], "O95": [7.96, 1.1, 4.1], "O96": [-0.27, 6.12, 2.09], "O97": [4.14, 8.21, 8.82], "O98": [6.49, 10.28, 6.78], "O99": [9.13, 10.2, 9.5], "O100": [7.89, 4.6, 3.61], "O101": [4.93, 7.65, 6.36], "O102": [0.27, 4.95, 4.59], "O103": [1.63, 2.76, 3.06], "O104": [6.18, 9.08, 4.08], "Hf105": [8.69, 4.76, 9.25]}}, "gap_in_hse06_ev": 5.14, "gap_in_r2scan_ev": 4.09, "levels": [{"charges": "+1/0", "above_valence_edge_in_hse06_ev": 4.41, "below_conduction_edge_in_hse06_ev": 0.73, "above_valence_edge_in_r2scan_ev": 3.53}, {"charges": "0/−1", "above_valence_edge_in_hse06_ev": 4.83, "below_conduction_edge_in_hse06_ev": 0.31, "above_valence_edge_in_r2scan_ev": 4.05}], "vertical_levels": [{"from_charge": "0", "to_charge": "+1", "above_valence_edge_in_hse06_ev": 2.71, "below_conduction_edge_in_hse06_ev": 2.43}, {"from_charge": "−1", "to_charge": "0", "above_valence_edge_in_hse06_ev": 3.62, "below_conduction_edge_in_hse06_ev": 1.51}], "u_by_charge_in_hse06_ev": {"0": 0.42}, "states_in_hse06": [{"charge": "+1", "unpaired_electrons": 0, "lowest_of_the_charges_tried_at_fermi_levels": "below 4.41 eV", "formation_energy_in_r2scan_ev": -1.87, "correction_included_in_hse06_ev": 0.54, "bonds_of_the_added_Hf": "O at 1.91, O at 1.93, O at 1.97, O at 2.02 Å", "unpaired_electrons_tried_in_either_method": [0], "starts": {"HSE06": 1, "r²SCAN": 7}, "largest_force_ev_per_angstrom": 0.048, "relaxed_positions_of_atoms_that_moved_over_0.15_angstrom": {"Al11": [5.57, 4.5, 0.56], "Al23": [7.87, 2.71, 1.28], "Mg33": [0.53, 7.29, 0.49], "O45": [3.3, 1.19, 1.52], "O54": [7.34, 4.25, 0.41], "O57": [6.65, 2.5, 2.45], "O58": [9.45, 3.2, 1.84], "O71": [5.12, 2.85, 0.27], "O76": [9.29, 6.63, 9.28], "O80": [5.24, 5.27, 2.06], "O81": [2.37, 11.02, 4.07], "O86": [10.15, 3.39, 9.44], "O96": [-0.38, 6.13, 1.95], "Hf105": [8.72, 4.82, 9.48]}}, {"charge": "0", "unpaired_electrons": 1, "carriers": "on or beside the defect", "lowest_of_the_charges_tried_at_fermi_levels": "above 4.41 eV and below 4.83 eV", "formation_energy_in_r2scan_ev": 1.66, "bonds_of_the_added_Hf": "O at 1.97, O at 1.98, O at 2.02, O at 2.03 Å", "atoms_with_most_spin": [{"atom": "Hf105", "spin": 0.38}, {"atom": "Mg39", "spin": 0.19, "from_the_added_atom_angstrom": 3.2, "bonds": "O at 2.00, O at 2.03, O at 2.04, O at 2.20, O at 2.48 Å"}], "unpaired_electrons_tried_in_either_method": [1], "starts": {"HSE06": 1, "r²SCAN": 9}, "largest_force_ev_per_angstrom": 0.034, "relaxed_positions_of_atoms_that_moved_over_0.15_angstrom": {"Al11": [5.66, 4.51, 0.53], "Al13": [1.3, 3.84, 8.43], "Mg35": [8.91, 5.11, 5.72], "O45": [3.31, 1.21, 1.42], "O54": [7.44, 4.27, 0.4], "O75": [7.76, 5.21, 7.45], "O76": [9.35, 6.41, 9.09], "O80": [5.32, 5.28, 2.02], "O86": [10.18, 3.35, 9.46], "Hf105": [8.6, 4.59, 9.18]}}, {"charge": "−1", "unpaired_electrons": 0, "carriers": "on or beside the defect", "lowest_of_the_charges_tried_at_fermi_levels": "above 4.83 eV", "formation_energy_in_r2scan_ev": 5.72, "correction_included_in_hse06_ev": -0.17, "bonds_of_the_added_Hf": "O at 1.97, O at 2.04, O at 2.06, O at 2.08 Å", "other_minima": [{"uncorrected_energy_over_this_in_hse06_ev": 0.36, "unpaired_electrons": 2, "carriers": "some trapped elsewhere in the film"}], "unpaired_electrons_tried_in_either_method": [0, 2], "starts": {"HSE06": 2, "r²SCAN": 12}, "largest_force_ev_per_angstrom": 0.012, "relaxed_positions_of_atoms_that_moved_over_0.15_angstrom": {"Al8": [3.6, 8.41, 7.21], "Al9": [0.97, 6.98, 7.91], "Al11": [5.71, 4.48, 0.52], "Al12": [5.19, 0.23, 6.69], "Al13": [1.34, 3.86, 8.45], "Al27": [8.19, 7.09, 7.72], "Mg30": [1.94, 0.33, 6.18], "Mg35": [8.81, 5.14, 5.7], "Mg37": [5.45, 5.99, 7.86], "Mg39": [6.97, 2.8, 7.07], "Mg42": [4.48, 3.04, 8.63], "O45": [3.36, 1.19, 1.58], "O49": [4.43, 4.46, 7.13], "O51": [8.45, 3.15, 5.63], "O52": [8.64, 1.01, 7.42], "O54": [7.49, 4.24, 0.39], "O59": [7.79, 7.34, 5.8], "O62": [0.65, 3.53, 6.93], "O63": [4.35, 2.56, 3.26], "O67": [5.97, 3.24, 5.27], "O75": [7.66, 5.35, 7.43], "O76": [9.54, 6.36, 8.93], "O79": [5.41, 1.67, 7.61], "O81": [2.33, 10.99, 4.04], "O86": [10.2, 3.39, 9.47], "O90": [3.47, 10.12, 6.84], "O92": [10.03, 6.64, 6.48], "O101": [4.94, 7.52, 6.45], "Hf105": [8.54, 4.54, 9.08]}}]}